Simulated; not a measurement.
{"material": "PtIn₂ on Si(111)", "family": "metallic compounds on silicon and germanium", "design": {"semiconductor": "Si", "face": "(111)", "contact": "PtIn2"}, "name": "PtIn₂ on Si(111)", "semiconductor": "Si", "semiconductor_face": "(111)", "contact": "PtIn2", "contact_structure": "relaxed from COD 9009697", "contact_space_group": "Fm-3m", "spin": "none, so any magnetic order is left out", "terminating_element": null, "segregated_element": null, "method": "Periodic cells of alternating semiconductor and contact, each with two interfaces and its own orientation of the contact, which takes the strain. The learned potential PET-MAD chose each cell's endings and arrangement. Our DFT code then relaxed all but the semiconductor's middle in r²SCAN (PAW, 480 eV). A barrier joins r²SCAN's Fermi level to the bulk's HSE06 band edges through the electrostatic potential in that middle, with spin–orbit coupling in the valence edge. It and the interface energy are means of the cell's two interfaces. The interface energy is against the bulk semiconductor and the strained contact, whose strain energy is the learned potential's, at the chemical potentials given, which are in the middle of any range that is left free, and against the pure element for any added atoms. That with no reservoir has each cell at the potentials that favour it least, of those that the two crystals allow. A relaxation has settled once its forces are under 0.12 eV/Å and the next step promises under 0.03 eV, or once they are under 0.35 eV/Å and two steps have gained under 0.03 eV.", "check_against_measurements": {"summary": "This method failed its comparison with measurements on such contacts. Against published barriers of 12 compound contacts on Si and Ge, half of them sputtered nitrides and most with one reading, it was 0.30 eV off (root mean square). The difference between two contacts was 0.36 eV off, which is worse than the 0.26 eV of predicting none, and had the right sign in only 7 of 18 pairs that differ by 0.2 eV or more. Three of the nitrides, including the worst miss, had an amorphous layer at the interface, which the calculation lacks, but it fails without them too. SiGe and interface energies are unchecked. So these values are this method's, and aren't known to be a real contact's.", "properties": {}}, "notes": ["with one cell, the barrier is that of the arrangement found, and another search could give a different one", "every interface is clean and at 0 K; the search lets the outer 3 to 4 Å of each crystal mix, which for a reactive metal can take up most or all of the contact, as that may be only 11 Å thick", "the search is short and can miss the lowest arrangement, and the barriers have no image lowering or band bending", "the k-mesh is shifted to leave out the zone's centre, so states at a band's very edge aren't sampled; a negative barrier means that the Fermi level lies in the band, and its size is rough", "VASP supplied the band edges' small steps from the k-mesh to the true extrema, and the spin–orbit shift"], "caution": "Some of these results are doubtful; see the notes after them.", "electron_barrier_eV": 0.82, "hole_barrier_eV": 0.3, "hse06_band_gap_eV": 1.12, "interface_energy_J_per_m2": 0.65, "interface_energy_with_no_reservoir_J_per_m2": 1.29, "values_are": "means over the cells", "cells_without_a_result": 0, "barrier_standard_error_eV": 0.17, "barrier_standard_error_is": "from the difference between a cell's two interfaces", "chemical_potentials_against_the_elements_eV": {"Si": 0.0, "Pt": -0.91, "In": -0.46}, "cells": [{"contact_face": "(111)", "contact_strains_percent": [-1.9, -1.9], "area_angstrom2": 51.3, "formula": "In17Pt13Si61", "electron_barrier_eV": 0.82, "hole_barrier_eV": 0.3, "interface_energy_J_per_m2": 0.65, "rough_electron_barriers_at_the_semiconductors_upper_and_lower_faces_from_the_field_in_its_middle_eV": [0.98, 0.65], "k_mesh": [4, 4, 1], "largest_force_eV_per_angstrom": 0.106, "relaxation_settled": true, "thickest_mixed_layer_angstrom": 0.6, "contact_atoms": 30, "contact_atoms_over_3.6_angstrom_from_the_semiconductors": 18, "structure_from_the_learned_potential": {"lattice_angstrom": [[7.693, 0.0, 0.0], [-3.846, 6.662, 0.0], [-2.978, 2.036, 35.979]], "species": ["In", "In", "In", "In", "In", "In", "Pt", "Pt", "Pt", "Si", "Si", "Pt", "Si", "Si", "Si", "Si", "Si", "Si", "Si", "Si", "Si", "Si", "Si", "Si", "Si", "Si", "Si", "Si", "Si", "Si", "Si", "Si", "Si", "Si", "Si", "Si", "Si", "Si", "Si", "Si", "Si", "Si", "Si", "Si", "Si", "Si", "Si", "Si", "Si", "Si", "Si", "Si", "Si", "Si", "Si", "Si", "Si", "Si", "Si", "Si", "Si", "Si", "Si", "Si", "Si", "Si", "Si", "Si", "Si", "Si", "Si", "Pt", "Pt", "Pt", "In", "In", "In", "In", "In", "Pt", "Pt", "Pt", "In", "In", "In", "In", "In", "In", "Pt", "Pt", "Pt"], "cartesian_positions_angstrom": [[3.278, 3.001, -16.599], [-0.595, 5.083, -16.583], [7.255, 0.724, -16.57], [1.88, 5.411, -14.772], [5.719, 2.646, -14.73], [2.332, 0.731, -14.711], [-0.74, 4.906, -13.778], [3.21, 3.184, -13.776], [-0.241, 0.762, -13.718], [0.748, 2.987, -13.49], [4.567, 5.187, -13.479], [4.661, 0.552, -12.976], [3.856, 2.376, -11.549], [-1.805, 5.357, -11.413], [1.883, 5.701, -11.41], [0.014, 2.094, -11.384], [1.901, 3.393, -10.699], [3.767, 0.104, -10.646], [-3.749, 6.538, -10.62], [5.807, 3.217, -10.535], [1.909, 3.366, -8.291], [3.837, 0.047, -8.264], [-3.81, 6.627, -8.244], [5.784, 3.302, -8.2], [-0.001, 4.472, -7.472], [1.918, 1.145, -7.469], [5.797, 1.08, -7.46], [3.849, 4.418, -7.456], [1.923, 1.11, -5.104], [0.0, 4.442, -5.104], [5.77, 1.11, -5.104], [3.846, 4.442, -5.104], [3.846, 2.221, -4.318], [1.923, 5.552, -4.318], [0.0, 2.221, -4.318], [-1.923, 5.552, -4.318], [3.846, 2.221, -1.963], [1.923, 5.552, -1.963], [0.0, 2.221, -1.963], [-1.923, 5.552, -1.963], [-1.923, 3.331, -1.178], [-3.846, 6.662, -1.178], [1.923, 3.331, -1.178], [0.0, 6.662, -1.178], [-1.923, 3.331, 1.178], [-3.846, 6.662, 1.178], [1.923, 3.331, 1.178], [0.0, 6.662, 1.178], [0.0, 4.442, 1.963], [1.923, 1.11, 1.963], [3.846, 4.442, 1.963], [5.77, 1.11, 1.963], [0.0, 4.442, 4.318], [1.923, 1.11, 4.318], [3.846, 4.442, 4.318], [5.77, 1.11, 4.318], [1.923, 5.552, 5.104], [3.846, 2.221, 5.104], [-1.923, 5.552, 5.104], [0.0, 2.221, 5.104], [-1.986, 5.494, 7.475], [0.054, 2.199, 7.41], [3.833, 2.196, 7.452], [1.952, 5.616, 7.561], [1.932, 3.355, 8.253], [5.812, 3.239, 8.25], [-0.099, 6.636, 8.257], [0.063, 0.074, 8.436], [-1.117, 2.776, 10.48], [2.995, 0.396, 10.485], [1.769, 3.001, 10.597], [0.517, 0.843, 10.691], [4.155, 2.51, 11.005], [0.148, 4.811, 11.003], [5.675, 0.231, 11.695], [-2.586, 5.01, 11.701], [4.077, 2.703, 13.65], [0.357, 4.854, 13.651], [0.441, 0.718, 13.514], [5.499, 0.505, 14.543], [1.621, 2.754, 14.821], [-2.259, 4.986, 14.537], [-1.005, 2.748, 15.604], [2.929, 5.012, 15.601], [2.927, 0.479, 15.606], [5.464, 0.526, 17.398], [1.613, 2.744, 17.506], [-2.223, 4.975, 17.397], [-0.924, 2.747, 18.407], [2.893, 4.937, 18.398], [2.885, 0.558, 18.414]]}, "structure_relaxed_in_r2scan": {"lattice_angstrom": [[7.693, 0.0, 0.0], [-3.846, 6.662, 0.0], [-2.976, 2.001, 35.951]], "species": ["In", "In", "In", "In", "In", "In", "Pt", "Pt", "Pt", "Si", "Si", "Pt", "Si", "Si", "Si", "Si", "Si", "Si", "Si", "Si", "Si", "Si", "Si", "Si", "Si", "Si", "Si", "Si", "Si", "Si", "Si", "Si", "Si", "Si", "Si", "Si", "Si", "Si", "Si", "Si", "Si", "Si", "Si", "Si", "Si", "Si", "Si", "Si", "Si", "Si", "Si", "Si", "Si", "Si", "Si", "Si", "Si", "Si", "Si", "Si", "Si", "Si", "Si", "Si", "Si", "Si", "Si", "Si", "Si", "Si", "Si", "Pt", "Pt", "Pt", "In", "In", "In", "In", "In", "Pt", "Pt", "Pt", "In", "In", "In", "In", "In", "In", "Pt", "Pt", "Pt"], "cartesian_positions_angstrom": [[3.268, 3.002, -16.616], [-0.61, 5.117, -16.598], [7.212, 0.726, -16.611], [1.874, 5.39, -14.768], [5.696, 2.623, -14.785], [2.359, 0.724, -14.728], [-0.752, 4.869, -13.822], [3.231, 3.198, -13.8], [-0.211, 0.796, -13.824], [0.744, 2.989, -13.511], [4.583, 5.225, -13.498], [4.722, 0.544, -12.957], [3.836, 2.353, -11.546], [-1.84, 5.339, -11.413], [1.869, 5.68, -11.341], [0.019, 2.083, -11.403], [1.898, 3.38, -10.673], [3.734, 0.078, -10.668], [-3.772, 6.534, -10.578], [5.796, 3.195, -10.541], [1.911, 3.373, -8.281], [3.847, 0.049, -8.274], [-3.803, 6.634, -8.225], [5.787, 3.301, -8.213], [-0.004, 4.475, -7.475], [1.928, 1.15, -7.467], [5.798, 1.086, -7.458], [3.855, 4.422, -7.454], [1.923, 1.11, -5.104], [0.0, 4.442, -5.104], [5.77, 1.11, -5.104], [3.846, 4.442, -5.104], [3.846, 2.221, -4.318], [1.923, 5.552, -4.318], [0.0, 2.221, -4.318], [-1.923, 5.552, -4.318], [3.846, 2.221, -1.963], [1.923, 5.552, -1.963], [0.0, 2.221, -1.963], [-1.923, 5.552, -1.963], [-1.923, 3.331, -1.178], [-3.846, 6.662, -1.178], [1.923, 3.331, -1.178], [0.0, 6.662, -1.178], [-1.923, 3.331, 1.178], [-3.846, 6.662, 1.178], [1.923, 3.331, 1.178], [0.0, 6.662, 1.178], [0.0, 4.442, 1.963], [1.923, 1.11, 1.963], [3.846, 4.442, 1.963], [5.77, 1.11, 1.963], [0.0, 4.442, 4.318], [1.923, 1.11, 4.318], [3.846, 4.442, 4.318], [5.77, 1.11, 4.318], [1.923, 5.552, 5.104], [3.846, 2.221, 5.104], [-1.923, 5.552, 5.104], [0.0, 2.221, 5.104], [-1.96, 5.509, 7.471], [0.072, 2.22, 7.396], [3.852, 2.218, 7.45], [1.962, 5.631, 7.564], [1.948, 3.375, 8.228], [5.835, 3.262, 8.225], [-0.082, 6.666, 8.24], [0.077, 0.093, 8.397], [-1.167, 2.758, 10.477], [2.987, 0.364, 10.471], [1.769, 3.018, 10.578], [0.519, 0.848, 10.681], [4.115, 2.487, 11.068], [0.126, 4.781, 11.04], [5.69, 0.22, 11.701], [-2.61, 5.02, 11.697], [4.043, 2.69, 13.684], [0.352, 4.82, 13.664], [0.402, 0.636, 13.566], [5.483, 0.48, 14.561], [1.59, 2.703, 14.839], [-2.274, 4.959, 14.556], [-1.036, 2.724, 15.587], [2.908, 4.98, 15.585], [2.923, 0.442, 15.59], [5.44, 0.509, 17.401], [1.604, 2.731, 17.526], [-2.226, 4.942, 17.398], [-0.941, 2.731, 18.383], [2.881, 4.937, 18.372], [2.855, 0.521, 18.405]]}}], "notes_on_the_results": {"notes": ["at hole barriers under 0.25 eV the Fermi level is inside r²SCAN's own valence band, whose holes may hold the barrier up", "the search could add or remove atoms at the chemical potentials given, as if from a reservoir, and the interface energy includes what that gained; had the two crystals been their only source, with pure elements left over, the same cells would give 1.29 J/m², or less if those elements reacted in turn"]}, "run_times": ["structure search with the learned potential PET-MAD, 2 runs (91 to 127 atoms): 408 to 620 s each on 16 vCPUs (AMD EPYC, Intel Xeon).", "r²SCAN relaxation in our DFT code (91 atoms): 36 s on 16 vCPUs (AMD EPYC).", "r²SCAN single point in our DFT code (91 atoms): 449 s on 16 vCPUs (Intel Xeon)."]}